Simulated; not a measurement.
{"formula": "SrCaZnAsP", "space_group": "Cmc2_1", "property": "lattice thermal conductivity", "of": {"temperature_K": 300}, "method": {"name": "the phonons' Boltzmann equation with three-phonon, four-phonon and isotope scattering, and wave-like tunnelling between branches, on forces from r²SCAN", "program": "The DFT code, phono3py 4.13 and FourPhonon 1.3, with our own scripts for the force constants", "known_error": "In our test of r²SCAN near 300 K on 44 crystals that are bonded in three dimensions, it lay typically 13% above single crystals' measured values and 50% above polycrystals', and one in ten was off by a factor of 2."}, "notes": ["The crystal is taken as perfectly ordered, and any mixing of its elements on one kind of site, as in a solid solution, would usually lower the conductivity, and greatly if their masses differ widely.", "The conductivity is a mean over directions, for the perfect lattice as it is at 0 K, whether or not that survives to this temperature.", "The force constants were fitted to the forces in 142 randomly displaced supercells, with Born charges found by perturbation theory with r²SCAN.", "The strongest bonds set the cubic forces' share, which says little of a loosely held atom.", "The carriers' medians are weighted by the heat that each mode carries, and that of the free path needn't be the product of the other two. These medians follow whichever modes still carry the heat, so more scattering can raise them.", "Branches are counted from the lowest at each wavevector.", "The phonons' mesh has 810 wavevectors, and a listed mode's share of the heat is that of all its equivalent wavevectors together. The modes nearest Γ also stand for the longer waves that the mesh misses, so their shares, and those of the lowest frequencies, depend on the mesh.", "Tunnelling between branches is in the conductivity, and is left out of the shares of the heat and of the medians.", "Wavevectors q are in the reciprocal axes of the conventional cell. After ≡ comes the shortest equivalent one.", "The remaining notes are on the crystal's structure and ground state.", "The gap in r²SCAN is typically 20 to 30% too narrow, by our tests."], "values": {"conductivity_W_per_m_K": 2.7, "conductivity_by_axis_W_per_m_K": {"a": 3.7, "b": 1.9, "c": 2.5}, "isotopically_pure_conductivity_W_per_m_K": 2.7, "conductivity_in_100_nm_grains_W_per_m_K": 1.9, "conductivity_by_axis_within_one_100_nm_grain_W_per_m_K": {"a": 2.6, "b": 1.3, "c": 1.7}, "frequency_below_which_heat_is_carried_in_100_nm_grains_cm-1": {"50%": 60, "90%": 176}, "percent_of_heat_by_the_lowest_three_branches_in_100_nm_grains": 65, "lattice_thermal_diffusivity_mm2_per_s": 1.7, "isochoric_heat_capacity_MJ_per_m3_K": 1.62, "heat_carriers": {"median_free_path_nm": 33, "median_speed_km_per_s": 2.5, "median_lifetime_ps": 11, "percent_of_heat_capacity_that_carries_half_the_heat": 0.8}, "frequency_below_which_heat_is_carried_cm-1": {"50%": 50, "90%": 147}, "percent_of_heat_by_frequency_cm-1": {"0 to 20": 8, "20 to 40": 33, "40 to 60": 23, "60 to 80": 14, "80 to 100": 6, "100 to 120": 3, "120 to 140": 2, "140 to 160": 2, "160 to 180": 2, "180 to 200": 2, "over 200": 5}, "percent_of_heat_by_branch": {"1": 22, "2": 23, "3": 30, "4": 3, "5": 3, "6": 2, "7 to 30": 17}, "modes_that_carry_the_most_heat": [{"branch": 3, "at": "q = (1/15, 0, 0)", "equivalent_wavevectors": 2, "frequency_cm-1": 28, "speed_km_per_s": 5.3, "lifetime_ps": 52, "percent_of_heat": 4.0}, {"branch": 3, "at": "q = (1/15, 0, 1/9)", "equivalent_wavevectors": 4, "frequency_cm-1": 37, "speed_km_per_s": 4.8, "lifetime_ps": 29, "percent_of_heat": 3.3}, {"branch": 3, "at": "q = (0, 0, 1/9)", "equivalent_wavevectors": 2, "frequency_cm-1": 22, "speed_km_per_s": 3.9, "lifetime_ps": 75, "percent_of_heat": 3.1}, {"branch": 3, "at": "q = (1/15, 1/3, 1/9)", "equivalent_wavevectors": 8, "frequency_cm-1": 50, "speed_km_per_s": 4.8, "lifetime_ps": 12, "percent_of_heat": 2.6}, {"branch": 1, "at": "q = (1/15, 0, 0)", "equivalent_wavevectors": 2, "frequency_cm-1": 16, "speed_km_per_s": 3.0, "lifetime_ps": 86, "percent_of_heat": 2.2}, {"branch": 3, "at": "q = (0, 1/3, 1/9)", "equivalent_wavevectors": 4, "frequency_cm-1": 40, "speed_km_per_s": 4.5, "lifetime_ps": 19, "percent_of_heat": 2.2}, {"branch": 2, "at": "q = (0, 0, 1/9)", "equivalent_wavevectors": 2, "frequency_cm-1": 17, "speed_km_per_s": 3.1, "lifetime_ps": 82, "percent_of_heat": 2.2}, {"branch": 1, "at": "q = (1/15, 0, 1/9)", "equivalent_wavevectors": 4, "frequency_cm-1": 20, "speed_km_per_s": 2.5, "lifetime_ps": 59, "percent_of_heat": 1.8}], "heat_capacity_weighted_anharmonic_linewidth_percent_of_frequency": 2.1, "cubic_forces_at_classical_thermal_displacements_percent_of_harmonic": 18, "four_phonon_percent_of_heat_carrying_phonons_scattering": 8, "tunnelling_percent_of_conductivity": 7}, "structure": {"cell": {"a": 4.223, "b": 16.565, "c": 6.88}, "sites": [["Sr", "4a", 0, 0.1988, 0], ["Ca", "4a", 0, 0.0244, 0.2975], ["Zn", "4a", 0, 0.4095, 0.1443], ["As", "4a", 0, 0.1642, 0.5471], ["P", "4a", 0, 0.443, 0.5058]], "relaxed_in": "r²SCAN", "starting_structure": "a calculated one from the Open Quantum Materials Database"}, "ground_state": {"method": "r²SCAN", "program": "dft", "energy_above_hull_meV_per_atom": 0, "magnetic_order": "none"}, "notes_on_the_results": {"notes": ["The conductivity would be 8% higher without four-phonon scattering, and unchanged in the relaxation-time approximation.", "Our own correction for the longest sound waves, which phono3py's mesh samples poorly, gives 12% of the conductivity.", "The grains' walls are taken to scatter every phonon. The conductivity in grains includes 0.18 W/(m K) of tunnelling, which was calculated again with the walls' scattering added to the modes' widths. The values by axis within one grain include tunnelling.", "Tunnelling isn't calculated again for the mean values without four-phonon scattering and with one isotope of each element, but is held at 0.18 W/(m K).", "By the fitted force constants, the lowest optical mode at Γ is 82 cm⁻¹, moving the atoms mostly along c, with 59% of its kinetic energy on Sr and 33% on Zn; and the lowest mode of the waves that double the cell, at the zone-boundary point q = (1, 0, 0) ≡ (0, 1, 0), is 45 cm⁻¹, moving the atoms mostly along c, with 40% of its kinetic energy on Zn, 24% on As, 17% on Ca and 13% on P. A mode can be low because its atoms are heavy, so these shares needn't show which atom is held most loosely.", "A separate calculation of its harmonic spectrum, by frozen waves, found no imaginary mode at its own wavevectors."]}, "run_times": {"this_property": ["Drawing of randomly displaced supercells: 2 s on 4 vCPUs (AMD EPYC).", "r²SCAN single point, 90 runs: from 7 s (40 atoms, 2×2×2 k-mesh) to 29 s (50 atoms, 24 k-points) on 16 vCPUs (AMD EPYC), summing to 18 min.", "r²SCAN single point, 56 runs: from 15 s (30 atoms, 2×2×2 k-mesh) to 25 s (50 atoms, 4 k-points) on 4 vCPUs (AMD EPYC), summing to 18 min.", "r²SCAN DFPT permittivity and Born charges with their ground state (10 atoms, 135 k-points, further k-points of its own for the field's response): 53 s on 16 vCPUs (AMD EPYC).", "phono3py and FourPhonon, phonon Boltzmann transport with three-phonon scattering and randomly sampled four-phonon processes, after a fit of force constants to given forces (10 atoms, 810 three-phonon q-points): 3.7 min on 16 vCPUs (AMD EPYC).", "Together these used 7.2 vCPU-hours."]}}